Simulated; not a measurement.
{"formula": "K4Zr5O12", "space_group": "P-3m1", "property": "Bader charges", "method": {"name": "r²SCAN, with Bader's analysis of the density", "program": "our DFT code", "known_error": "In our tests on over 100 crystals, our DFT code's and VASP's mean charges of an element differed by 0.01 e in the median, and by about 0.3 e at most, in perchlorates, where our DFT code's match a calculation with all the electrons."}, "notes": ["Sites are numbered by element in the order of the structure's list, and are given only where an element's atoms differ by 0.05 e or more.", "A Bader charge is not an oxidation state: in a salt it's usually smaller, and in an alloy it also counts how the atoms share the space.", "Our own script averages the atoms' charges, and gives any maximum of the density on a bond between two like atoms of a non-metal or metalloid to those atoms.", "The remaining notes are on the crystal's structure and ground state.", "The gap in r²SCAN is typically 20 to 30% too narrow, by our tests."], "values": {"mean_charges_e": {"K": 0.83, "Zr": 2.61, "O": -1.37}, "charges_of_unlike_sites_e": {"Zr1": 2.69, "Zr2": 2.58, "Zr3": 2.6}, "mean_basin_volumes_Å3": {"K": 18.1, "Zr": 10.7, "O": 15.2}}, "structure": {"cell": {"a": 5.829, "c": 10.462}, "sites": [["K", "2c", 0, 0, 0.3213], ["K", "2d", "1/3", "2/3", 0.1127], ["Zr", "1a", 0, 0, 0], ["Zr", "2d", "1/3", "2/3", 0.4759], ["Zr", "2d", "1/3", "2/3", 0.7836], ["O", "6i", 0.165, 0.835, 0.8785], ["O", "6i", 0.4905, 0.5095, 0.6226]], "relaxed_in": "r²SCAN", "starting_structure": "a measured one from the Crystallography Open Database"}, "ground_state": {"method": "r²SCAN", "program": "our DFT code", "energy_above_hull_meV_per_atom": 0, "magnetic_order": "none"}, "run_times": {"this_property": ["Our DFT code, r²SCAN single point with Bader charges (21 atoms, 196 k-points): 22 s on 4 vCPUs (AMD EPYC)."]}}